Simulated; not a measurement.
{"formula": "SrSe", "space_group": "Fm-3m", "property": "self-trapping of a carrier as a small polaron", "of": {"carrier": "hole"}, "method": {"name": "r²SCAN+rVV10 supercell at one k-point, searched from several distortions in PBEsol, with the carrier's self-interaction avoided by taking its energy from an orbital of the distorted, neutral cell and its forces from a run with a twentieth of it, and corrected for the cell's size", "program": "VASP 6.6.1, with our DFT code for the permittivities, and pydefect 0.10.1 for the correction", "known_error": "In 34 cases in oxides and halides, of which only three were free holes, it agreed with measurement on whether a carrier traps itself."}, "notes": ["A starting distortion around a single atom was calculated for Se, and for no other element.", "The remaining notes are on the crystal's structure and ground state.", "The gap in r²SCAN+rVV10 is typically 20 to 30% too narrow, by our tests."], "values": {"trapping_energy_eV": 0.0}, "structure": {"cell": {"a": 6.243}, "sites": [["Sr", "4a", 0, 0, 0], ["Se", "4b", 0.5, 0.5, 0.5]], "relaxed_in": "r²SCAN+rVV10", "starting_structure": "a measured one from the Crystallography Open Database"}, "ground_state": {"method": "r²SCAN+rVV10", "program": "our DFT code", "energy_above_hull_meV_per_atom": 0, "magnetic_order": "none"}, "notes_on_the_results": {"notes": ["The supercell has 54 atoms, and its images lie 13.2 Å apart. In that cell, at one mean-value k-point, away from Γ, VASP relaxed one starting distortion with PBEsol, and then with r²SCAN+rVV10 the lowest that stayed localised. In r²SCAN+rVV10, at that k-point, the undistorted cell's highest filled orbital is 95% on Se and 5% on Sr, counting only what lies within spheres about the atoms.", "No self-trapped hole was found. Held on a single Se (one with 6 Sr neighbours), it costs 0.21 eV more than a free hole at the valence-band top, and is on the verge of spreading out. So the trapping energy is given as 0. A large polaron, wider than the cell, isn't ruled out."]}, "run_times": {"this_property": ["Our DFT code, r²SCAN single point, 2 runs (2 atoms): 4 s (5×5×5 k-mesh) and 5 s (9×9×9 k-mesh) on 4 vCPUs (AMD EPYC).", "Our DFT code, r²SCAN single point with band energies, 2 runs (2 atoms, 5×5×5 k-mesh): 3 s (bands at 6 k-points) and 5 s (bands at 46 k-points) on 4 vCPUs (AMD EPYC).", "Our DFT code, r²SCAN DFPT Γ-point phonons, permittivity and Born charges with their ground state (2 atoms, 5×5×5 k-mesh, further k-points of its own for the field's response): 25 s on 4 vCPUs (Intel Xeon).", "pydefect, finite-size charge corrections, 2 runs: 2 s each on 4 vCPUs (AMD EPYC)."]}}